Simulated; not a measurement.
{"formula": "CoIr", "space_group": "P4/mmm", "property": "electric field gradients and quadrupole couplings", "method": {"name": "r²SCAN", "program": "dft", "known_error": "These runs use the DFT code's usual PAW data, as the ground state did."}, "notes": ["The gradients are for atoms at rest. Vzz is the tensor's principal value of largest size. A coupling is the size of eQVzz/h, for the isotope's tabulated quadrupole moment Q (Stone, IAEA, INDC(NDS)-0833, 2021).", "Spin–orbit coupling is left out, which can move the gradients at and beside Ir. In our tests it moved some heavy elements' by next to nothing, and Bi's in Bi₂Se₃ by over half.", "The gradients are those of the magnetic state, whose order, uneven filling of the orbitals or slight distortion can give a site a gradient or an asymmetry that the structure's symmetry forbids. Where it makes a site's atoms differ, the largest is given. An NQR line leaves out the hyperfine field of that order, which would split it.", "The remaining notes are on the crystal's structure and ground state.", "r²SCAN puts the magnetic metals Cr, Fe and Co too low in energy beside many of their compounds, so one that has been made can seem unstable, most of all where that element is among its competing phases.", "r²SCAN can give a metal moments that are too large, or that the real one lacks, and can choose the wrong order."], "caution": "Some of these results are doubtful; see the notes after them.", "values": {"sites": {"Co": {"Vzz_1e21_V_per_m2": 2.43, "asymmetry": 0.0, "isotope": "59Co", "quadrupole_coupling_size_MHz": 24.7, "highest_NQR_line_MHz": 5.28}, "Ir": {"Vzz_1e21_V_per_m2": 11.6, "asymmetry": 0.0, "Vzz_axis": "along c", "isotope": "191Ir", "quadrupole_coupling_size_MHz": 230, "highest_NQR_line_MHz": 115}}}, "structure": {"cell": {"a": 2.677, "c": 3.523}, "sites": [["Co", "1a", 0, 0, 0], ["Ir", "1d", 0.5, 0.5, 0.5]], "relaxed_in": "r²SCAN", "starting_structure": "a calculated one from the Alexandria database"}, "ground_state": {"method": "r²SCAN", "program": "dft", "energy_above_hull_meV_per_atom": 67, "magnetic_order": "antiferromagnetic"}, "notes_on_the_results": {"notes": ["By Löwdin's projections in the DFT code, Ir's d orbitals hold 8.02 electrons, and dxy + dx²−y² − (dxz + dyz)/2 − dz² is −0.09, with z along the axis of Vzz. These counts move charge from anions to cations, so they compare only between sites with like neighbours, and to about 0.03 electron. A positive imbalance makes Vzz more positive, but uneven p orbitals, which aren't counted, often outweigh it.", "The gradient at Ir is less sure than the known error says.", "At Co, a coarser mesh of k-points may change the gradient by up to a quarter, or by 0.04 × 10²¹ V/m² where it is small.", "The remaining notes are on the crystal's structure and ground state.", "Another structure of this formula, one from the Materials Project in space group P-6m2, lies 56 meV per atom below the crystal."]}, "run_times": {"this_property": ["r²SCAN single point with electric field gradients (4 atoms, 19,404 k-points, spin-polarised): 1.7 min on 16 vCPUs (Intel Xeon).", "r²SCAN single point with electric field gradients on a coarser k-mesh as a check (4 atoms, 7,200 k-points, spin-polarised): 6.0 min on 4 vCPUs (Intel Xeon).", "r²SCAN single point (4 atoms, 4,056 k-points, spin-polarised): 68 s on 4 vCPUs (Intel Xeon).", "Together these used 55 vCPU-minutes."]}}